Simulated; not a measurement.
{"series": "Guests put into the same voids of amorphous Ir₄₅Ta₅₅, in which only the guest changes", "guest": "Ru", "host": "amorphous Ir₄₅Ta₅₅", "what": "One extra Ru atom, put in turn into each cell's roomiest void and the roomiest that lies 4.5 Å or more from that, and the lowest way that was found out of the place in which it comes to rest. That can be the site of a host atom, which it has pushed away. These are single hops, often uphill or with neighbours moving too, and not a path across the film.", "method": "Plane-wave PAW DFT in our DFT code, in neutral cells at the host's own lattice, with a Gaussian smearing of 0.1 eV and no vibrational terms. r²SCAN relaxed the atoms to about 0.025 eV/Å, and ran climbing-image elastic bands to 0.06, at the one k-point (¼, ¼, ¼) and without the program's default test that a top has only one unstable direction. Its energies are single points with a search for lower electronic states, on a shifted 2×2×2 mesh, with a smooth cutoff centred on 570 eV, and are extrapolated to no smearing. PBEsol and RPBE have the same structures, scaled to the host's volume in that functional, with no relaxation or search of their own, so a very low barrier can come out negative. They start from r²SCAN's state, or for a foreign guest from V to Ni afresh, with a moment on it.", "search": "The learned potential PET-MAD-S 1.6 let the guest fall, up to six times, to any lower state that it found within 2 Å or behind a barrier under 0.3 eV. It then pulled it in up to 16 directions until it rested in a well 2 Å or more away, and relaxed up to six of those paths. r²SCAN ran up to four of the lowest. From r²SCAN's start, another learned potential then made bands to up to 32 points around the guest, and r²SCAN ran up to three of the lowest. Where r²SCAN met a lower start, both searches proposed again from there, for up to six rounds in all. r²SCAN's lowest band from the last start that moves the guest 1.8 Å or more is given, with any that ends in a well preferred. In 1 of the voids a like guest's result pointed to a much lower path or site, so its path, or its whole structure with this guest in its place, was tried too, with more rounds from any lower start. ", "definitions": "The solution energy is the cell's with the guest, less the host's and that of an atom of the guest's element. Where the host relaxed to a lower state once the guest was taken out, that state is the reference (host_settled_by_eV). The barrier is the path's top over its start, and the top over the element is the sum of those two. Any settling of the glass along the path counts in its top and end. An element's reference is its crystal, relaxed in each functional: hexagonal close-packed Ru. A rate is (kT/h) exp(−barrier/kT), with that prefactor assumed, for a guest that is already at the start. It ignores the hop back, and so is no rate of diffusion. Neighbours lie within 0.45 Å of the sum of the two covalent radii. Charges and volumes are Bader's, and are null where the program warned of unstable basins at or beside the guest, and for Be, whose charges proved erratic. Moments are Hirshfeld's, and in a host that is otherwise no magnet a small one on the cell alone may be an artefact. atoms_near lists those within 3.6 Å of the guest, by their x, y and z from it in Å. band is at the one k-point, and gives each image's distance of the guest from its start in Å, and its energy in eV. Of the other bands, an unfinished one was usually stopped as too high, so its top is no saddle, and one to no well ends under 0.05 eV below its top. band's_warnings are the program's own codes. estimated_change_at_a_relaxed_volume_eV comes from the pressures and the bulk modulus, and isn't included in any value.", "lab_check": "This missed its check. In 16 scored cases in glasses of metals alone, the main method's mean barrier was on average 48% from the measured activation energy of diffusion (Hahn et al., 1987; Dörner and Mehrer, 1991; Sharma et al., 1994; Faupel et al., 2003; Rigoni et al., 2024), and too low in all, where our mark was 20%. So these single hops' barriers and rates shouldn't be taken for those of long-range diffusion. Changes between guests in one glass were off by a mean of 0.18 eV, or 65% of their measured size, and 8 of the 8 over 0.3 eV had the right sign. Ag's mean barrier in CuZr was 32% over a doubtful measurement that we had set aside beforehand. No solution energy was checked.", "known_errors": "Sites differ, so in nitrides and carbides a case's mean solution energy has a standard error of about 0.24 eV (34% of its typical size), and its mean barrier one of 0.23 eV (18%). In other hosts those are 0.16 eV (26%) and 0.18 eV (16%). A missed path leaves a barrier too high, and a missed site leaves a solution energy too high and usually its barrier too low. A settling of the glass that no run exposed counts as binding, and leaves a solution energy too low. The later rounds of the search lowered the first round's top by over 0.1 eV in 161 of 791 voids. In 5% of hops the motion across the top is chiefly the host's, so the barrier of the guest's own step may differ. In 15 cases, a search twice as hard from another seed moved 90 solution energies by a mean of 0.24 eV (31% of their mean size): 22 down and 14 up by over 0.1 eV, and at worst by 2.0. It moved 88 barriers by a mean of 0.29 eV (22% of their mean size): 22 down and 24 up by over 0.1 eV, and at worst by 2.5. It moved those 15 cases' mean barriers by a mean of 0.16 eV (12% of their mean size). Going from the one k-point to the mesh moved 1309 barriers of voids and vacancies by a mean of 0.05 eV (5% of their mean size), and a 3×3×3 mesh then moved 16 voids' barriers by a mean of 0.02 eV (1% of their mean size). VASP's r²SCAN, on the same structures, differed from 23 barriers by a mean of 0.005 eV (0.5% of their mean size). The test of a top's order left 13 voids' barriers unchanged, 12 of them in metallic glasses. Three more, in trial cells of nitrides, gave no comparison, as the repeat found a lower start. No larger cell was tried.", "the_host": {"cells": "3 periodic cells with no surface, chosen from four or five for a low energy and no strong Bragg peak, though so small a cell can be partly ordered or demixed. Learned potentials quenched them from the melt (NEP89, under 1 GPa, at about 40 and 100 K/ps; PET-MAD-S 1.6 at about 70 K/ps). The learned PET-MAD-S 1.6 annealed each briefly and kept whichever of 630 or more local disturbances, swaps of unlike atoms among them, lowered it, and r²SCAN relaxed it to about zero stress. Such a glass can still settle further, and a deposited film can be more porous, less pure or crystalline.", "atoms_in_a_cell": {"Ir": 45, "Ta": 55}, "in_r²SCAN_without_spin": {"density_g_cm3": 18.39, "one_cell's_rough_bulk_modulus_GPa": 260, "states_at_the_Fermi_level_per_eV_and_atom": 0.63, "mean_Bader_charges_e": {"Ir": -1.43, "Ta": 1.17}}}, "over_the_voids": {"solution_energy_eV": {"count": 6, "mean": {"r²SCAN": -0.02, "PBEsol": -0.08, "RPBE": -0.04}, "r²SCAN's_range": [-0.78, 0.41], "r²SCAN's_standard_error": 0.19, "methods'_agreement_beyond_0.05_eV": {"on_each_member's_sign": {"agree": 5, "disagree": 0, "too_close_to_tell": 1}, "on_each_pair's_order": {"agree": 13, "disagree": 1, "too_close_to_tell": 1}}}, "barrier_eV": {"count": 6, "mean": {"r²SCAN": 1.35, "PBEsol": 1.39, "RPBE": 1.28}, "r²SCAN's_range": [0.57, 2.16], "r²SCAN's_standard_error": 0.23, "methods'_agreement_beyond_0.05_eV": {"on_each_member's_sign": {"agree": 6, "disagree": 0}, "on_each_pair's_order": {"agree": 15, "disagree": 0}}}, "top_over_the_element_eV": {"count": 6, "mean": {"r²SCAN": 1.33, "PBEsol": 1.31, "RPBE": 1.24}, "r²SCAN's_range": [0.9, 2.56], "r²SCAN's_standard_error": 0.26, "methods'_agreement_beyond_0.05_eV": {"on_each_member's_sign": {"agree": 6, "disagree": 0}, "on_each_pair's_order": {"agree": 12, "disagree": 0, "too_close_to_tell": 3}}}}, "voids": [{"cell": 1, "took_the_site_of_a_host_atom": "Ir", "solution_energy_eV": {"r²SCAN": 0.31, "PBEsol": 0.29, "RPBE": 0.29}, "barrier_eV": {"r²SCAN": 1.18, "PBEsol": 1.12, "RPBE": 1.07}, "top_over_the_element_eV": {"r²SCAN": 1.49, "PBEsol": 1.4, "RPBE": 1.36}, "end_over_start_eV": {"r²SCAN": 0.6, "PBEsol": 0.46, "RPBE": 0.58}, "log10_of_the_hop's_rate_per_s": {"100 °C": {"r²SCAN": -3.1, "PBEsol": -2.2, "RPBE": -1.6, "spread": 1.5}, "400 °C": {"r²SCAN": 4.3, "PBEsol": 4.8, "RPBE": 5.1, "spread": 0.8}}, "in_r²SCAN": {"start's_distance_from_the_void_Å": 1.2, "at_the_start": {"neighbours": {"Ir": {"count": 2, "shortest_Å": 2.64, "mean_Å": 2.86}, "Ta": {"count": 10, "shortest_Å": 2.43, "mean_Å": 2.94}}, "charge_e": -1.1, "volume_Å³": 18.7, "moment_μB": 0.0, "atoms_near": "Ta -0.13 -0.02 2.43; Ta -0.63 -1.75 -1.81; Ir -0.60 1.93 -1.70; Ta 1.65 0.34 -2.07; Ta 2.49 0.59 1.05; Ta -1.18 2.65 0.87; Ta -2.62 0.05 -1.51; Ta 0.59 -2.95 0.57; Ir 2.51 -1.66 -0.66; Ta -2.18 -2.10 0.72; Ta 1.46 2.90 -0.24; Ta -3.19 0.61 1.22"}, "host_atoms_displaced_over_1_Å_at_the_start": {"Ir": 1}, "rise_in_the_cell's_pressure_on_insertion_GPa": 1.91, "estimated_change_at_a_relaxed_volume_eV": {"solution_energy": -0.08, "barrier": -0.03}, "at_the_top": {"neighbours": {"Ir": {"count": 3, "shortest_Å": 2.48, "mean_Å": 2.63}, "Ta": {"count": 7, "shortest_Å": 2.48, "mean_Å": 2.81}}, "charge_e": -0.97, "volume_Å³": 16.7, "moment_μB": 0.0, "atoms_near": "Ir -2.05 1.25 -0.61; Ta 1.80 1.10 1.32; Ta -1.25 0.71 2.05; Ta 0.55 0.67 -2.35; Ir 1.76 -1.66 -0.90; Ta -0.46 -2.55 0.32; Ir 1.05 -1.36 2.24; Ta -1.75 -1.25 -1.95; Ta 0.28 3.04 -0.30; Ta -3.21 -1.56 0.45"}, "moving_most_across_the_top": "the guest", "at_the_end": {"neighbours": {"Ir": {"count": 5, "shortest_Å": 2.78, "mean_Å": 2.9}, "Ta": {"count": 8, "shortest_Å": 2.59, "mean_Å": 3.04}}, "charge_e": -0.55, "volume_Å³": 17.5, "moment_μB": 0.0}, "jump_Å": 2.34, "neighbours_left_behind": 5, "other_atoms_that_moved_over_1_Å": ["Ta 2.4", "Ir 2.0"], "band": [[0.0, 0.0], [0.3, 0.19], [0.7, 0.53], [0.9, 1.04], [1.1, 0.98], [1.2, 1.2], [1.6, 0.97], [1.8, 0.77], [1.9, 0.68], [2.2, 0.8], [2.3, 0.64]], "other_bands'_tops_eV": ["2.64 (unfinished)", "2.88 (unfinished)", "3.46 (unfinished)"], "moved_with_spin": false, "rise_in_the_cell's_pressure_from_start_to_top_GPa": 0.34}}, {"cell": 1, "solution_energy_eV": {"r²SCAN": -0.35, "PBEsol": -0.41, "RPBE": -0.3}, "barrier_eV": {"r²SCAN": 1.52, "PBEsol": 1.68, "RPBE": 1.48}, "top_over_the_element_eV": {"r²SCAN": 1.17, "PBEsol": 1.27, "RPBE": 1.18}, "end_over_start_eV": {"r²SCAN": 1.44, "PBEsol": 1.6, "RPBE": 1.43}, "log10_of_the_hop's_rate_per_s": {"100 °C": {"r²SCAN": -7.6, "PBEsol": -9.8, "RPBE": -7.1, "spread": 2.7}, "400 °C": {"r²SCAN": 1.8, "PBEsol": 0.6, "RPBE": 2.0, "spread": 1.4}}, "in_r²SCAN": {"start's_distance_from_the_void_Å": 0.9, "at_the_start": {"neighbours": {"Ir": {"count": 5, "shortest_Å": 2.73, "mean_Å": 2.9}, "Ta": {"count": 7, "shortest_Å": 2.47, "mean_Å": 2.76}}, "charge_e": -0.87, "volume_Å³": 16.4, "moment_μB": 0.0, "atoms_near": "Ta -2.26 -0.48 0.87; Ta 1.51 0.67 -1.85; Ta 0.41 0.26 2.46; Ta 0.18 -2.47 0.78; Ir 1.19 2.41 0.48; Ir 0.30 -1.84 -2.06; Ta -1.66 0.06 -2.26; Ir -1.29 2.04 1.51; Ir -0.81 2.43 -1.30; Ta 2.89 0.58 0.73; Ir -2.06 -2.30 -0.97; Ta 2.69 -1.88 -0.84"}, "host_atoms_displaced_over_1_Å_at_the_start": {}, "rise_in_the_cell's_pressure_on_insertion_GPa": 1.49, "estimated_change_at_a_relaxed_volume_eV": {"solution_energy": -0.05, "barrier": -0.06}, "at_the_top": {"neighbours": {"Ir": {"count": 4, "shortest_Å": 2.9, "mean_Å": 3.07}, "Ta": {"count": 6, "shortest_Å": 2.48, "mean_Å": 2.6}}, "charge_e": -1.14, "volume_Å³": 18.4, "moment_μB": 0.0, "atoms_near": "Ta 0.91 -1.64 -1.63; Ta 1.27 2.15 0.26; Ta -1.94 -1.67 -0.03; Ta -1.57 1.19 1.69; Ta -0.58 1.40 -2.26; Ta 1.78 -1.41 1.52; Ir 0.83 0.79 2.67; Ir -0.68 -1.62 2.44; Ir 3.09 -0.20 -0.42; Ir -1.60 -0.96 -2.64; Ir -0.79 3.33 -0.30"}, "moving_most_across_the_top": "Ta, 3.9 Å from the guest", "at_the_end": {"neighbours": {"Ir": {"count": 5, "shortest_Å": 2.88, "mean_Å": 3.08}, "Ta": {"count": 7, "shortest_Å": 2.56, "mean_Å": 2.77}}, "charge_e": -1.05, "volume_Å³": 18.3, "moment_μB": 0.0}, "jump_Å": 2.25, "neighbours_left_behind": 4, "other_atoms_that_moved_over_1_Å": ["Ta 1.1", "Ir 1.0"], "band": [[0.0, 0.0], [0.5, 0.36], [1.0, 0.88], [1.6, 0.88], [1.8, 0.83], [2.0, 1.21], [2.3, 1.45], [2.4, 1.48], [2.3, 1.54], [2.2, 1.5], [2.2, 1.46]], "other_bands'_tops_eV": ["1.75", "2.28 (unfinished)", "2.39 (unfinished)", "2.64 (unfinished)", "2.68 (unfinished)"], "moved_with_spin": false, "rise_in_the_cell's_pressure_from_start_to_top_GPa": 0.77}}, {"cell": 2, "solution_energy_eV": {"r²SCAN": -0.78, "PBEsol": -0.92, "RPBE": -0.81}, "barrier_eV": {"r²SCAN": 1.68, "PBEsol": 1.84, "RPBE": 1.6}, "top_over_the_element_eV": {"r²SCAN": 0.9, "PBEsol": 0.92, "RPBE": 0.78}, "end_over_start_eV": {"r²SCAN": 1.59, "PBEsol": 1.63, "RPBE": 1.48}, "log10_of_the_hop's_rate_per_s": {"100 °C": {"r²SCAN": -9.8, "PBEsol": -12.0, "RPBE": -8.7, "spread": 3.3}, "400 °C": {"r²SCAN": 0.5, "PBEsol": -0.6, "RPBE": 1.2, "spread": 1.8}}, "in_r²SCAN": {"start's_distance_from_the_void_Å": 0.4, "at_the_start": {"neighbours": {"Ir": {"count": 5, "shortest_Å": 2.56, "mean_Å": 2.7}, "Ta": {"count": 6, "shortest_Å": 2.5, "mean_Å": 2.79}}, "charge_e": -0.61, "volume_Å³": 16.0, "moment_μB": 0.0, "atoms_near": "Ta -0.37 -0.81 -2.33; Ir 1.52 2.05 0.08; Ta -2.09 0.38 1.50; Ta -0.95 2.32 -0.86; Ir 2.50 -0.51 0.74; Ir -0.25 -1.33 2.33; Ir -1.64 -2.17 -0.06; Ir -2.68 0.21 -0.95; Ta 2.30 0.23 -1.81; Ta 0.96 -2.75 0.53; Ta 0.93 0.97 2.76"}, "host_atoms_displaced_over_1_Å_at_the_start": {}, "rise_in_the_cell's_pressure_on_insertion_GPa": 1.58, "estimated_change_at_a_relaxed_volume_eV": {"solution_energy": -0.04, "barrier": -0.08}, "at_the_top": {"neighbours": {"Ir": {"count": 6, "shortest_Å": 2.52, "mean_Å": 2.79}, "Ta": {"count": 4, "shortest_Å": 2.45, "mean_Å": 2.63}}, "charge_e": -0.51, "volume_Å³": 15.8, "moment_μB": 0.0, "atoms_near": "Ta -1.37 0.97 -1.78; Ir 1.75 0.88 1.59; Ta 0.75 -1.68 1.76; Ta 1.64 1.67 -1.25; Ir -2.48 -0.78 0.52; Ir -1.10 -2.06 -1.29; Ir 1.07 -1.08 -2.29; Ta 2.68 -1.06 -0.19; Ir -0.95 -0.04 2.90; Ir 0.29 3.03 0.54"}, "moving_most_across_the_top": "Ta, 2.5 Å from the guest", "at_the_end": {"neighbours": {"Ir": {"count": 5, "shortest_Å": 2.57, "mean_Å": 2.7}, "Ta": {"count": 6, "shortest_Å": 2.52, "mean_Å": 2.92}}, "charge_e": -0.49, "volume_Å³": 16.0, "moment_μB": 0.0}, "jump_Å": 1.99, "neighbours_left_behind": 5, "other_atoms_that_moved_over_1_Å": ["Ta 1.2"], "band": [[0.0, 0.0], [0.0, 0.08], [0.0, 0.07], [0.1, 0.04], [0.1, 0.13], [0.5, 0.51], [0.9, 0.93], [1.4, 1.25], [1.7, 1.63], [1.9, 1.54], [2.0, 1.53]], "other_bands'_tops_eV": ["2.31", "2.35", "2.52 (unfinished)", "3.01 (unfinished)", "3.03 (unfinished)", "3.07 (unfinished)"], "moved_with_spin": false, "rise_in_the_cell's_pressure_from_start_to_top_GPa": 1.03}}, {"cell": 2, "took_the_site_of_a_host_atom": "Ir", "solution_energy_eV": {"r²SCAN": 0.41, "PBEsol": 0.45, "RPBE": 0.37}, "barrier_eV": {"r²SCAN": 2.16, "PBEsol": 2.18, "RPBE": 2.04}, "top_over_the_element_eV": {"r²SCAN": 2.56, "PBEsol": 2.64, "RPBE": 2.42}, "end_over_start_eV": {"r²SCAN": 1.77, "PBEsol": 1.94, "RPBE": 1.76}, "log10_of_the_hop's_rate_per_s": {"100 °C": {"r²SCAN": -16.2, "PBEsol": -16.6, "RPBE": -14.7, "spread": 1.9}, "400 °C": {"r²SCAN": -3.0, "PBEsol": -3.2, "RPBE": -2.1, "spread": 1.1}}, "in_r²SCAN": {"start's_distance_from_the_void_Å": 1.5, "at_the_start": {"neighbours": {"Ir": {"count": 6, "shortest_Å": 2.6, "mean_Å": 2.96}, "Ta": {"count": 8, "shortest_Å": 2.51, "mean_Å": 2.94}}, "charge_e": -0.58, "volume_Å³": 16.7, "moment_μB": 0.0, "atoms_near": "Ta 0.94 1.71 -1.58; Ir 1.01 -0.46 2.36; Ta -1.94 1.62 -0.86; Ta -2.39 -1.23 -0.69; Ir -0.16 -2.59 -0.99; Ta 2.05 -1.99 0.44; Ir -2.29 -0.30 1.88; Ir 2.97 0.31 -0.34; Ta 1.55 -1.06 -2.43; Ta 1.97 1.93 1.37; Ir -0.95 -0.71 -2.85; Ta -0.89 1.64 2.62; Ta -1.06 -2.73 1.46; Ir -0.49 3.24 0.49"}, "host_atoms_displaced_over_1_Å_at_the_start": {"Ir": 1, "Ta": 2}, "rise_in_the_cell's_pressure_on_insertion_GPa": 2.03, "estimated_change_at_a_relaxed_volume_eV": {"solution_energy": -0.07, "barrier": -0.09}, "at_the_top": {"neighbours": {"Ir": {"count": 5, "shortest_Å": 2.84, "mean_Å": 3.04}, "Ta": {"count": 8, "shortest_Å": 2.58, "mean_Å": 3.03}}, "charge_e": -0.53, "volume_Å³": 18.6, "moment_μB": 0.0, "atoms_near": "Ta 1.56 -1.77 -1.04; Ta 1.46 2.26 0.01; Ta -1.04 -0.68 2.53; Ta -1.41 2.12 1.25; Ir -2.79 0.20 0.47; Ta -1.63 -2.32 0.10; Ir 2.75 -0.15 0.82; Ir 2.42 0.59 -1.78; Ir 0.64 -2.80 1.33; Ir -0.61 -2.16 -2.36; Ta 0.89 1.57 2.91; Ta 0.40 1.94 -2.87; Ta -2.79 -0.79 -2.05"}, "moving_most_across_the_top": "the guest", "at_the_end": {"neighbours": {"Ir": {"count": 3, "shortest_Å": 2.84, "mean_Å": 2.89}, "Ta": {"count": 7, "shortest_Å": 2.44, "mean_Å": 2.78}}, "charge_e": -0.87, "volume_Å³": 18.8, "moment_μB": 0.0}, "jump_Å": 2.27, "neighbours_left_behind": 8, "other_atoms_that_moved_over_1_Å": ["Ir 2.5", "Ta 1.5", "Ir 1.1"], "band": [[0.0, 0.0], [0.1, -0.03], [0.1, 0.02], [0.2, 0.42], [0.3, 0.82], [0.4, 1.22], [0.7, 1.52], [1.1, 1.9], [1.5, 2.09], [2.0, 1.9], [2.3, 1.8]], "band's_warnings": ["neb_end_point"], "other_bands'_tops_eV": ["3.19 (unfinished)", "3.25 (unfinished)", "3.35 (unfinished)", "3.75 (unfinished)", "4.63 (unfinished)"], "moved_with_spin": false, "rise_in_the_cell's_pressure_from_start_to_top_GPa": 1.0}}, {"cell": 3, "solution_energy_eV": {"r²SCAN": 0.36, "PBEsol": 0.19, "RPBE": 0.27}, "barrier_eV": {"r²SCAN": 0.57, "PBEsol": 0.57, "RPBE": 0.54}, "top_over_the_element_eV": {"r²SCAN": 0.93, "PBEsol": 0.76, "RPBE": 0.8}, "end_over_start_eV": {"r²SCAN": -0.13, "PBEsol": 0.02, "RPBE": -0.12}, "log10_of_the_hop's_rate_per_s": {"100 °C": {"r²SCAN": 5.2, "PBEsol": 5.1, "RPBE": 5.6, "spread": 0.5}, "400 °C": {"r²SCAN": 8.9, "PBEsol": 8.8, "RPBE": 9.1, "spread": 0.3}}, "in_r²SCAN": {"start's_distance_from_the_void_Å": 0.7, "at_the_start": {"neighbours": {"Ir": {"count": 4, "shortest_Å": 2.6, "mean_Å": 2.65}, "Ta": {"count": 7, "shortest_Å": 2.49, "mean_Å": 2.95}}, "charge_e": -0.64, "volume_Å³": 16.1, "moment_μB": 0.0, "atoms_near": "Ta 2.40 0.37 0.52; Ta -1.42 0.95 1.96; Ir -0.03 -0.59 -2.53; Ta 0.20 2.56 -0.45; Ir -2.22 1.30 -0.55; Ir 0.73 -0.57 2.50; Ir 1.32 -2.33 -0.24; Ta -1.09 -2.22 1.56; Ta -2.22 -1.49 -1.19; Ir 2.16 1.75 -2.07; Ir -3.27 -0.62 1.15; Ta 2.55 -0.97 -2.25; Ta 0.89 2.37 2.50"}, "host_atoms_displaced_over_1_Å_at_the_start": {}, "rise_in_the_cell's_pressure_on_insertion_GPa": 1.89, "estimated_change_at_a_relaxed_volume_eV": {"solution_energy": -0.07, "barrier": 0.0}, "at_the_top": {"neighbours": {"Ir": {"count": 4, "shortest_Å": 2.64, "mean_Å": 2.72}, "Ta": {"count": 6, "shortest_Å": 2.61, "mean_Å": 2.79}}, "charge_e": -0.69, "volume_Å³": 17.3, "moment_μB": 0.0, "atoms_near": "Ta 0.15 2.42 0.98; Ir -2.25 1.07 0.88; Ir -0.19 -2.25 -1.39; Ta 2.03 0.19 1.77; Ir 2.15 1.62 -0.66; Ta 0.61 0.71 -2.62; Ta 2.28 -1.29 -0.99; Ir 0.99 -2.33 1.22; Ta -2.15 0.45 -1.85; Ta -2.45 -1.65 0.26"}, "moving_most_across_the_top": "Ir, 2.6 Å from the guest", "at_the_end": {"neighbours": {"Ir": {"count": 5, "shortest_Å": 2.59, "mean_Å": 2.81}, "Ta": {"count": 6, "shortest_Å": 2.56, "mean_Å": 2.88}}, "charge_e": -0.57, "volume_Å³": 17.2, "moment_μB": 0.0}, "jump_Å": 2.13, "neighbours_left_behind": 5, "other_atoms_that_moved_over_1_Å": ["Ir 1.8"], "band": [[0.0, 0.0], [0.1, 0.13], [0.2, 0.1], [0.5, 0.07], [1.0, 0.35], [1.4, 0.52], [1.6, 0.34], [2.0, 0.33], [2.2, 0.3], [2.2, 0.1], [2.1, -0.18]], "other_bands'_tops_eV": ["0.60", "1.05 (unfinished)", "1.25 (unfinished)", "1.27 (unfinished)", "1.31 (unfinished)"], "moved_with_spin": false, "rise_in_the_cell's_pressure_from_start_to_top_GPa": -0.04}}, {"cell": 3, "solution_energy_eV": {"r²SCAN": -0.06, "PBEsol": -0.05, "RPBE": -0.05}, "barrier_eV": {"r²SCAN": 0.98, "PBEsol": 0.93, "RPBE": 0.93}, "top_over_the_element_eV": {"r²SCAN": 0.92, "PBEsol": 0.88, "RPBE": 0.88}, "end_over_start_eV": {"r²SCAN": 0.62, "PBEsol": 0.57, "RPBE": 0.58}, "log10_of_the_hop's_rate_per_s": {"100 °C": {"r²SCAN": -0.4, "PBEsol": 0.3, "RPBE": 0.3, "spread": 0.7}, "400 °C": {"r²SCAN": 5.8, "PBEsol": 6.2, "RPBE": 6.2, "spread": 0.4}}, "in_r²SCAN": {"start's_distance_from_the_void_Å": 0.2, "at_the_start": {"neighbours": {"Ir": {"count": 4, "shortest_Å": 2.51, "mean_Å": 2.63}, "Ta": {"count": 5, "shortest_Å": 2.53, "mean_Å": 2.64}}, "charge_e": -0.8, "volume_Å³": 16.0, "moment_μB": 0.0, "atoms_near": "Ir 0.87 -2.11 1.05; Ta -1.03 0.96 -2.10; Ir -2.07 1.43 0.30; Ta 0.85 2.38 -0.29; Ta 0.11 0.63 2.55; Ta 2.56 0.13 0.72; Ir -1.52 -1.99 -0.96; Ir 1.77 0.34 -2.13; Ta 0.99 -2.04 -1.68"}, "host_atoms_displaced_over_1_Å_at_the_start": {}, "rise_in_the_cell's_pressure_on_insertion_GPa": 2.04, "estimated_change_at_a_relaxed_volume_eV": {"solution_energy": -0.08, "barrier": 0.01}, "at_the_top": {"neighbours": {"Ir": {"count": 4, "shortest_Å": 2.57, "mean_Å": 2.68}, "Ta": {"count": 7, "shortest_Å": 2.48, "mean_Å": 2.95}}, "charge_e": -0.69, "volume_Å³": 16.7, "moment_μB": 0.0, "atoms_near": "Ta -1.40 1.15 1.70; Ta -0.41 -2.50 0.24; Ir -0.66 2.28 -1.00; Ta 1.63 1.35 1.48; Ir -0.10 -1.56 -2.14; Ir 2.29 -1.41 -0.19; Ir 0.89 -1.28 2.32; Ta -2.13 0.22 -1.93; Ta 0.56 1.02 -3.01; Ta -3.18 -0.88 0.53; Ta 1.98 2.65 -1.35"}, "moving_most_across_the_top": "the guest", "at_the_end": {"neighbours": {"Ir": {"count": 4, "shortest_Å": 2.58, "mean_Å": 2.68}, "Ta": {"count": 7, "shortest_Å": 2.43, "mean_Å": 2.88}}, "charge_e": -0.73, "volume_Å³": 16.1, "moment_μB": 0.0}, "jump_Å": 2.43, "neighbours_left_behind": 4, "other_atoms_that_moved_over_1_Å": [], "band": [[0.0, 0.0], [0.1, 0.11], [0.5, 0.45], [1.0, 0.54], [1.2, 0.55], [1.6, 0.82], [2.0, 0.99], [2.4, 0.86], [2.4, 0.73], [2.4, 0.65]], "other_bands'_tops_eV": ["0.99", "1.56 (unfinished)", "1.57 (unfinished)", "1.70 (unfinished)", "1.72 (unfinished)"], "moved_with_spin": false, "rise_in_the_cell's_pressure_from_start_to_top_GPa": -0.11}}], "run_times": ["a search for paths on the learned potential PET-MAD-S 1.6 (101 atoms): 2,644 s on 16 vCPUs (Intel Xeon).", "r²SCAN relaxations and elastic bands in our DFT code, for a guest in a void, 11 runs (101 atoms): 51 to 156 s each on one H200.", "searches for saddles and their ends with a learned potential, and not DFT, 6 runs (101 atoms): 83 to 138 s each on one shared H100.", "r²SCAN relaxations and elastic bands in our DFT code, for a guest in a void, 2 runs (101 atoms): 52 to 91 s each on one H100.", "searches for lower electronic states, and single points in r²SCAN, PBEsol and RPBE, in our DFT code, 7 runs (100 to 101 atoms): 58 to 168 s each on one H200.", "searches for lower electronic states, and single points in r²SCAN, PBEsol and RPBE, in our DFT code, 2 runs (100 to 101 atoms): 60 to 169 s each on one H100.", "r²SCAN relaxation of an element's crystal in our DFT code (2 atoms): 26 s on 8 vCPUs (AMD EPYC).", "PBEsol relaxation of an element's crystal in our DFT code (2 atoms): 16 s on 8 vCPUs (Intel Xeon).", "RPBE relaxation of an element's crystal in our DFT code (2 atoms): 23 s on 8 vCPUs (AMD EPYC)."]}